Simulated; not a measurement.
{"formula": "Nb6Ir7Al16", "space_group": "Fm-3m", "property": "relaxed structure and formation energy", "method": {"name": "r²SCAN", "program": "dft", "known_error": "On alloys and other crystals with few anions or none in our tests, it missed measured formation enthalpies by 0.05 eV per atom and volumes by 1.5% on average. Its competing phases and elements may have used any of our builds. Put on one zero, their energies agreed within 0.13 meV per atom in nine of ten, but about one magnetic run in fifty ended in another state."}, "notes": ["A learned potential took the relaxation's first steps, and DFT finished it. No distortion of lower symmetry was looked for, except any that an order of spins or orbitals brings, so the crystal may be unstable against one.", "The values with spin–orbit coupling rest on a further run, with no atom moved. All the others leave it out.", "The hull is built from a list of measured and predicted phases of these elements, in the same method. Most of those were relaxed by a learned potential and then loosely by DFT, which in a few left the potential's cell as it was.", "In our tests the cohesive energies of 22 transition metals missed by 0.4 eV per atom on average, and a compound carries its elements' errors in proportion.", "The states at the Fermi level are averaged over about 0.1 eV.", "A label such as Ir1 counts that element's sites, in the structure's order.", "The formation energy is relative to bcc Nb, fcc Ir and fcc Al.", "Our list of phases has no other structure of this formula, so none was compared."], "values": {"formation_energy_eV_per_atom": -0.8, "energy_above_hull_meV_per_atom": 0, "cohesive_energy_eV_per_atom": 5.83, "band_gap_eV": 0.0, "states_at_fermi_level_per_eV_per_atom": 0.4, "unenhanced_sommerfeld_coefficient_mJ_per_K2_per_mol_of_atoms": 0.94, "density_g_per_cm3": 8.81, "volume_Å3_per_atom": 15.17, "magnetic_order": "none", "formation_energy_with_spin_orbit_eV_per_atom": -0.798, "band_gap_with_spin_orbit_eV": 0.0, "states_at_fermi_level_with_spin_orbit_per_eV_per_atom": 0.37, "dimensions_of_bonding": 3, "is_polar": false, "nearest_neighbours_Å": {"Ir–Al": 2.47, "Nb–Al": 2.78}, "neighbours": {"Nb": "8 Al (4 at 2.78 and 4 at 3.14 Å), 4 Ir at 3.12 Å and 4 Nb at 3.13 Å", "Ir1": "8 Al at 2.51 Å [cube]", "Ir2": "8 Al (4 at 2.47 and 4 at 2.65 Å) and 4 Nb at 3.12 Å [icosahedron]", "Al1": "4 Ir (1 at 2.51 and 3 at 2.65 Å), 6 Al (3 at 2.73 and 3 at 2.89 Å) and 3 Nb at 3.14 Å", "Al2": "3 Ir at 2.47 Å, 6 Al (3 at 2.73 and 3 at 3.00 Å) and 3 Nb at 2.78 Å [icosahedron]"}, "lowest_mixture_of_other_formulas": [{"formula": "Nb2IrAl3", "space_group": "P6_3/mmc", "share_of_atoms": 0.621, "formation_energy_eV_per_atom": -0.703, "structure_is_from": "the Materials Project"}, {"formula": "IrAl2", "space_group": "Cmcm", "share_of_atoms": 0.31, "formation_energy_eV_per_atom": -0.881, "structure_is_by_analogy": true}, {"formula": "IrAl", "space_group": "Pm-3m", "share_of_atoms": 0.069, "formation_energy_eV_per_atom": -1.037, "structure_is_from": "the Materials Project"}], "energy_above_that_mixture_meV_per_atom": -18}, "structure": {"cell": {"a": 12.074}, "sites": [["Nb", "24e", 0.3167, 0, 0], ["Ir", "4a", 0, 0, 0], ["Ir", "24d", 0, 0.25, 0.25], ["Al", "32f", 0.1198, 0.1198, 0.1198], ["Al", "32f", 0.3377, 0.3377, 0.3377]], "relaxed_in": "r²SCAN", "before_relaxation": {"source": "a guess, made by putting other elements into another crystal's structure, and relaxing or resizing it with learned potentials", "space_group": "Fm-3m", "cell": {"a": 12.103}, "sites": [["Nb", "24e", 0.3184, 0, 0], ["Ir", "4a", 0, 0, 0], ["Ir", "24d", 0, 0.25, 0.25], ["Al", "32f", 0.1202, 0.1202, 0.1202], ["Al", "32f", 0.3398, 0.3398, 0.3398]]}}, "notes_on_the_results": {"notes": ["The relaxed crystal is itself among the listed phases, one built by analogy with a form of Zr₆Ir₇Al₁₆.", "No lower state came from starting with parallel or opposed spins."]}, "run_times": {"relaxation_and_ground_state": ["The learned potential PET-MAD, first guess at the structure, which DFT may not use (29 atoms): 12 s on 4 vCPUs (Intel Xeon).", "r²SCAN single point, 5 runs (29 atoms): from 8 s (4×4×4 k-mesh, light settings) to 16 s (4×4×4 k-mesh, spin-polarised, light settings) on 4 vCPUs (AMD EPYC), summing to 67 s.", "r²SCAN single point, 6 runs: from 10 s (29 atoms, 6×6×6 k-mesh) to 26 s (58 atoms, 32 k-points, spin-polarised, light settings) on 16 vCPUs, summing to 1.7 min.", "r²SCAN relaxation (29 atoms, 5×5×5 k-mesh, 5 steps): 9 s on 16 vCPUs (AMD EPYC).", "r²SCAN single point with band energies (29 atoms, 5×5×5 k-mesh, bands at 29 k-points): 10 s on 16 vCPUs (AMD EPYC).", "r²SCAN single point with density of states (29 atoms, 4×4×4 k-mesh, 8×8×8 k-mesh for the density of states): 11 s on 16 vCPUs (AMD EPYC).", "r²SCAN+SOC single point with density of states (29 atoms, 4×4×4 k-mesh, 8×8×8 k-mesh for the density of states): 33 s on 16 vCPUs (AMD EPYC).", "Together these used 49 vCPU-minutes."]}}